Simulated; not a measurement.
{"formula": "LaZnAsO", "space_group": "R-3m", "property": "spin–orbit splittings at the band edges", "method": {"name": "r²SCAN with spin–orbit coupling", "program": "dft", "known_error": "In our tests on 11 semiconductors with no atom heavier than tellurium, r²SCAN's split-off energies were typically 5% under the measured ones (in Carrier and Wei, arXiv:cond-mat/0403409), while its gaps are usually too narrow, and its spin splittings have had only one test against measurement (Sakano et al., arXiv:1205.3005)."}, "notes": ["The bands, and so the gap, were made self-consistent with spin–orbit coupling, with no atom moved.", "The crystal has an inversion, which with time reversal keeps every level twofold, so no band's spins are split.", "Coordinates of k are in the reciprocal axes of the conventional cell.", "The remaining notes are on the crystal's structure and ground state.", "The gap in r²SCAN is typically 20 to 30% too narrow, by our tests."], "caution": "The crystal's structure or ground state is in some doubt; see the notes after the results.", "structure": {"cell": {"a": 4.102, "c": 32.097}, "sites": [["La", "6c", 0, 0, 0.1196], ["Zn", "6c", 0, 0, 0.3044], ["As", "6c", 0, 0, 0.3857], ["O", "6c", 0, 0, 0.1941]], "relaxed_in": "r²SCAN", "starting_structure": "a calculated one from the Alexandria database"}, "values": {"r²SCAN_gap_without_the_coupling_eV": 1.25, "r²SCAN_gap_with_the_coupling_eV": 1.17, "valence_top_at": "zone-boundary point k = (0, 0, 1.5)", "conduction_bottom_at": "zone-boundary point k = (0, 0, 1.5)", "valence_spin_splitting_meV": 0, "valence_spin_splitting_coefficient_α_eV_Å": 0, "conduction_spin_splitting_meV": 0, "conduction_spin_splitting_coefficient_α_eV_Å": 0}, "measured": ["Measured on LaZnAsO (tetragonal ZrCuSiAs-type, P4/nmm): band gap 1.5 eV (quoted from earlier work).", "Measured on LaZnAsO (phase not stated): band gap 1.5 eV (approximate)."], "ground_state": {"method": "r²SCAN", "program": "dft", "energy_above_hull_meV_per_atom": 27, "magnetic_order": "none"}, "notes_on_the_results": {"notes": ["Without the coupling, neither edge is a threefold level that lies clear of the other bands, so no split-off energy is given.", "The remaining notes are on the crystal's structure and ground state.", "The crystal lies 27 meV per atom above another structure of this formula, one from the Materials Project in space group P4/nmm."]}, "run_times": {"this_property": ["r²SCAN+SOC single point with band energies (8 atoms, 100 k-points, with a search for the band edges over many further k-points): 17 s on 16 vCPUs (AMD EPYC)."]}}